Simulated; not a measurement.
{"formula": "Ac4O2Se3F2", "space_group": "P-3m1", "property": "refractive index and optical absorption", "method": {"name": "r²SCAN by independent particles, moved to HSE06's gap, without excitons, local fields, phonons or spin–orbit coupling", "program": "dft", "known_error": "In our tests on 54 crystals with direct gaps over 1.2 eV, it missed the refractive index measured below the gap by 3% on average, while Abbe numbers were about a quarter too high, and absorption near the edge was often only half the measured."}, "notes": ["The onsets share the error of HSE06's gap. In our tests on 150 semiconductors to which it gave 1 to 4 eV, HSE06 missed the measured gap by 0.3 eV on average, and was up to about 1 eV too narrow in ionic ones.", "The remaining notes are on the crystal's structure and ground state.", "The gap in r²SCAN is typically 20 to 30% too narrow, by our tests.", "With spin–orbit coupling a gap in r²SCAN is usually too narrow, so it needn't be nearer the real one than the gap without."], "caution": "Some of these results are doubtful; see the notes after them.", "values": {"refractive_index_at_long_wavelengths": 2.2, "electronic_permittivity": 4.84, "refractive_index_at_589_nm": 2.28, "refractive_index_at_589_nm_by_polarisation": {"across c": 2.26, "along c": 2.33}, "birefringence_at_long_wavelengths": 0.064, "birefringence_at_589_nm": 0.072, "abbe_number": 20, "onset_of_direct_absorption_at_1_per_μm_eV": 3.43, "onset_above_band_gap_eV": 0.13, "onset_of_direct_absorption_at_10_per_μm_eV": 4.32, "direct_absorption_at_589_nm_per_μm": 0, "efficiency_of_an_ideal_solar_cell_0.5_μm_thick_by_direct_absorption_percent": 1.5}, "structure": {"cell": {"a": 4.325, "c": 15.806}, "sites": [["Ac", "2d", "1/3", "2/3", 0.1344], ["Ac", "2d", "1/3", "2/3", 0.5985], ["O", "2d", "1/3", "2/3", 0.443], ["Se", "1a", 0, 0, 0], ["Se", "2c", 0, 0, 0.269], ["F", "2d", "1/3", "2/3", 0.8654]], "relaxed_in": "r²SCAN", "starting_structure": "a calculated one from the Alexandria database"}, "ground_state": {"method": "r²SCAN", "program": "dft", "energy_above_hull_meV_per_atom": 8, "magnetic_order": "none"}, "notes_on_the_results": {"notes": ["Every transition is moved up by 0.49 eV, which makes the least direct gap 3.33 eV, as in HSE06. The band gap in HSE06 is 3.29 eV, and without phonons nothing is absorbed between the two.", "The transition across r²SCAN's least direct gap, at Γ, is weak: its Kane energy 2|p|²/m is 0.38 eV, as a mean over polarisations (0.57 across c and 0.00 along c). That is summed over the 2 transitions within about 0.03 eV of the lowest. The first transition at that point whose mean Kane energy is 1 eV or more lies 0.22 eV higher.", "Some polarisation reaches 1 per μm at 3.40 eV, and at 3.55 eV all of them do, a spread of 0.15 eV. By axis, it is first reached at 3.40 eV across c and 3.55 eV along c. In between, the strongest absorption falls back to 1.8 per μm, at 3.55 eV.", "Up to 10 eV, the mean ε₂, smoothed by 0.1 eV, has a peak of 11 at 6.7 eV.", "Spin–orbit coupling, which is left out, narrows the least direct gap by 0.19 eV, and may move the onsets by as much."]}, "run_times": {"this_property": ["HSE06 single point with band energies (11 atoms, 54 k-points, bands at 2 k-points): 20 s on 32 vCPUs (AMD EPYC).", "r²SCAN single point with independent-particle optics, 2 runs (11 atoms, 98 k-points): 27 s (1 k-point for the optics, 70 empty bands) and 12 min (96 empty bands, k·p interpolation between the k-points) on 4 vCPUs (AMD EPYC).", "Together these used 59 vCPU-minutes."]}}